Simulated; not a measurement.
{"formula": "Cu4IBr2Cl", "space_group": "I-42m", "property": "spin–orbit splittings at the band edges", "method": {"name": "r²SCAN with spin–orbit coupling", "program": "dft", "known_error": "In our tests on 11 semiconductors with no atom heavier than tellurium, r²SCAN's split-off energies were typically 5% under the measured ones (in Carrier and Wei, arXiv:cond-mat/0403409), while its gaps are usually too narrow, and its spin splittings have had only one test against measurement (Sakano et al., arXiv:1205.3005)."}, "notes": ["The bands, and so the gap, were made self-consistent with spin–orbit coupling, with no atom moved.", "The remaining notes are on the crystal's structure and ground state.", "r²SCAN binds monovalent Cu in halides too weakly against divalent Cu and the metal, by 0.3 to 0.5 eV for each Cu atom in our tests against measurement. So it makes the real CuCl, CuBr and CuI unstable, and halides with less Cu too stable.", "r²SCAN puts Cu's and Ag's filled d levels too high, so such a compound's gap is typically 1 to 2 eV too narrow, and can close."], "structure": {"cell": {"a": 5.653, "c": 11.435}, "sites": [["Cu", "8i", 0.2315, 0.2315, 0.376], ["I", "2a", 0, 0, 0], ["Br", "4d", 0, 0.5, 0.25], ["Cl", "2b", 0, 0, 0.5]], "relaxed_in": "r²SCAN", "starting_structure": "a calculated one from the Alexandria database"}, "values": {"r²SCAN_gap_without_the_coupling_eV": 1.13, "r²SCAN_gap_with_the_coupling_eV": 1.09, "valence_top_at": "Γ", "conduction_bottom_at": "Γ", "valence_split_off_energy_eV": 0.092, "valence_spin_splitting_meV": 0, "valence_spin_splitting_coefficient_α_eV_Å": "under 0.05", "conduction_spin_splitting_meV": 0, "conduction_spin_splitting_coefficient_α_eV_Å": "under 0.05"}, "ground_state": {"method": "r²SCAN", "program": "dft", "energy_above_hull_meV_per_atom": 50, "magnetic_order": "none"}, "notes_on_the_results": {"notes": ["Without the coupling, the valence edge at Γ has three levels within 1.0 meV. With it, the second pair of levels there lies 5.7 meV lower than the first, and the third 95 meV lower. That fits one threefold level which the crystal field has split, with a split-off energy of 92 meV, though the levels' orbitals weren't examined.", "Without the coupling, the conduction edge isn't a threefold level that lies clear of the other bands, so it gets no split-off energy.", "Spins at the valence edge: the band's two branches lie within 1 meV of each other. Near Γ they have no splitting that is linear in k, or one with a coefficient under 0.05 eV Å.", "Spins at the conduction edge: the band's two branches lie within 1 meV of each other. Near Γ they have no splitting that is linear in k, or one with a coefficient under 0.05 eV Å."]}, "run_times": {"this_property": ["r²SCAN+SOC single point with band energies (8 atoms, 75 k-points, with a search for the band edges over many further k-points): 16 s on 16 vCPUs (Intel Xeon)."]}}